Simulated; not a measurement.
{"formula": "Au8Sn3", "space_group": "C2/m", "property": "Bader charges", "method": {"name": "r²SCAN, with Bader's analysis of the density", "program": "our DFT code", "known_error": "In our tests on over 100 crystals, our DFT code's and VASP's mean charges of an element differed by 0.01 e in the median, and by about 0.3 e at most, in perchlorates, where our DFT code's match a calculation with all the electrons."}, "notes": ["Sites are numbered by element in the order of the structure's list, and are given only where an element's atoms differ by 0.05 e or more.", "A Bader charge is not an oxidation state: in a salt it's usually smaller, and in an alloy it also counts how the atoms share the space.", "Our own script averages the atoms' charges, and gives any maximum of the density on a bond between two like atoms of a non-metal or metalloid to those atoms.", "Electrons between the atoms, as in an electride, count as an atom's unless the density has a maximum there.", "The values leave out spin–orbit coupling."], "structure": {"cell": {"a": 8.466, "b": 5.088, "c": 10.463, "beta": 98.84}, "sites": [["Au", "4i", 0.0873, 0, 0.7286], ["Au", "4i", 0.1789, 0, 0.4623], ["Au", "4i", 0.2624, 0, 0.2031], ["Au", "4i", 0.3396, 0, 0.9395], ["Sn", "2a", 0, 0, 0], ["Sn", "4i", 0.4154, 0, 0.6778]], "relaxed_in": "r²SCAN", "starting_structure": "a calculated one from the Alexandria database"}, "values": {"mean_charges_e": {"Au": -0.32, "Sn": 0.86}, "charges_of_unlike_sites_e": {"Au1": -0.35, "Au2": -0.3, "Au3": -0.27, "Au4": -0.36}, "mean_basin_volumes_Å3": {"Au": 20.8, "Sn": 18.7}}, "ground_state": {"method": "r²SCAN", "program": "our DFT code", "energy_above_hull_meV_per_atom": 53, "magnetic_order": "none"}, "notes_on_the_results": {"notes": ["The remaining notes are on the crystal's structure and ground state.", "The crystal's relaxation began in space group P-1 with 11 atoms in the primitive cell, and ended within 0.03 Å of the higher symmetry of space group C2/m."]}, "run_times": {"this_property": ["Our DFT code, r²SCAN single point with Bader charges (11 atoms, 400 k-points): 38 s on 16 vCPUs (Intel Xeon)."]}}